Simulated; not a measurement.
{"formula": "GdAl2", "space_group": "Fd-3m", "property": "the elastic constants, and the bulk, shear and Young's moduli", "method": {"name": "small strains, starting from the crystal as relaxed in optB88-vdW", "program": "VASP 6.6.1", "run_in": "optB88-vdW", "as_run": ["VASP strained the relaxed crystal, in optB88-vdW."], "in_general": "The cell is strained slightly along each independent direction, its atoms are relaxed, and the elastic constants are read from the stresses, in the ground state's own method and magnetic order. The moduli are Hill's means for a dense polycrystal at 0 K. They say how a perfect crystal gives at first, and nothing of when it yields or breaks. Our DFT code, VASP or ABINIT gives the forces and stresses, and our own scripts fit the constants to them. Outside our DFT code they also relax the atoms, and they correct VASP's stress for its cutoff."}, "notes": ["VASP strained the relaxed crystal, in optB88-vdW."], "values": {"bulk_modulus_in_GPa": 75, "shear_modulus_in_GPa": 57, "Young's_modulus_in_GPa": 137}, "structure": {"origin_choice": 2, "cell": {"a": 7.907}, "sites": [["Gd", "8a", 0.125, 0.125, 0.125], ["Al", "16d", 0.5, 0.5, 0.5]], "relaxed_in": "optB88-vdW", "starting_structure": "a calculated one from the Materials Project"}, "notes_on_the_results": {"notes": ["Elastic constants in GPa (atoms relaxed under strains of about 2%): C₁₁ = 158, C₁₂ = 33.5, C₄₄ = 54.3.", "A polycrystal, by Hill's mean: bulk modulus 75.0 GPa, shear modulus 57.3 GPa, Young's modulus 137 GPa, Poisson's ratio 0.20."]}, "run_times": {"this_calculation": ["The learned potential PET-OMat, finite-difference Hessian to precondition DFT's relaxation, 3 runs (6 atoms): 1 to 8 s each on 4 vCPUs (Intel Xeon), summing to 16 s.", "VASP, optB88-vdW relaxation in a fixed cell for the elastic constants, 3 runs (6 atoms, 12×12×12 k-mesh, spin-polarised): from 2.6 min (1 step) to 11 min (2 steps) on 16 vCPUs (AMD EPYC), summing to 22 min.", "Together these used 5.9 vCPU-hours."]}}